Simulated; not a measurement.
{"formula": "Na3ScBr6", "space_group": "P-31c", "property": "band gap", "method": {"name": "HSE06, without phonons or spin–orbit coupling, but for the values that name the coupling", "program": "dft", "known_error": "In our tests on ten ionic halides to which it gave 4 to 6 eV, HSE06 was 1.1 to 2.6 eV narrower than the measured band gap."}, "notes": ["The change that spin–orbit coupling makes to the gap is from HSE06 made self-consistent with it."], "structure": {"cell": {"a": 7.182, "c": 12.99}, "sites": [["Na", "2a", 0, 0, 0.25], ["Na", "4f", "1/3", "2/3", 0.5343], ["Sc", "2c", "1/3", "2/3", 0.25], ["Br", "12i", 0.0426, 0.3612, 0.129]], "relaxed_in": "r²SCAN+rVV10", "starting_structure": "a measured one from the Crystallography Open Database"}, "values": {"band_gap_eV": 4.81, "gap_type": "direct", "valence_top_at": "Γ", "conduction_bottom_at": "Γ", "least_direct_gap_eV": 4.81, "band_gap_with_spin_orbit_eV": 4.64, "least_direct_gap_with_spin_orbit_eV": 4.64}, "ground_state": {"method": "r²SCAN+rVV10", "program": "dft", "energy_above_hull_meV_per_atom": 13, "band_gap_eV": 3.8, "magnetic_order": "none"}, "notes_on_the_results": {"notes": ["The conduction bands are as low at M, to within 0.01 eV."]}, "run_times": {"this_property": ["HSE06 single point with band energies (20 atoms, 12 k-points, bands at 4 k-points): 34 s on 16 vCPUs (AMD EPYC).", "r²SCAN+SOC single point with band energies (20 atoms, 12 k-points, with a search for the band edges over many further k-points): 19 s on 16 vCPUs (AMD EPYC).", "HSE06+SOC single point (20 atoms, 12 k-points): 66 s on 16 vCPUs (AMD EPYC).", "r²SCAN single point, 2 runs (20 atoms): 17 s (32 k-points) and 19 s (75 k-points) on 4 vCPUs (AMD EPYC).", "r²SCAN single point with band energies (20 atoms, 32 k-points, bands at 24 k-points): 9 s on 16 vCPUs (AMD EPYC).", "r²SCAN single point with band energies (20 atoms, 32 k-points, bands at 9 k-points): 17 s on 4 vCPUs (AMD EPYC).", "Together these used 38 vCPU-minutes."]}}